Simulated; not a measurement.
{"formula": "La4GeSi3", "space_group": "Cm", "property": "magnetic moments under pressure", "method": {"name": "r²SCAN, from cells of slightly less and more volume with the shape and atoms relaxed, at 0 K", "program": "dft", "known_error": "In our tests of r²SCAN on three strongly magnetic metals, the net moment's fall with pressure was within 12% of the measured one in two of them, but three times too small in YFe₂, and in 29 crystals whose d ln m/d ln V was 1 or more, another meta-GGA found no magnetic order in half, and typically differed by a factor of two in the rest."}, "caution": "Some of these results are doubtful; see the notes after them.", "values": {"log_moment_slope_with_log_volume": null, "hydrostatic_bulk_modulus_GPa": 64.7}, "structure": {"cell": {"a": 13.574, "b": 4.605, "c": 6.678, "beta": 90.31}, "sites": [["La", "2a", 0, 0, 0], ["La", "2a", 0.1008, 0, 0.4985], ["La", "2a", 0.2742, 0, 0.9973], ["La", "2a", 0.824, 0, 0.5036], ["Ge", "2a", 0.4547, 0, 0.3113], ["Si", "2a", 0.4586, 0, 0.692], ["Si", "2a", 0.6409, 0, 0.8131], ["Si", "2a", 0.6456, 0, 0.1837]], "relaxed_in": "r²SCAN", "starting_structure": "a calculated one from the Open Quantum Materials Database"}, "ground_state": {"method": "r²SCAN", "program": "dft", "energy_above_hull_meV_per_atom": 10, "magnetic_order": "ferromagnetic", "kind_of_order_is_decided_in_this_method": false}, "notes_on_the_results": {"notes": ["With 2% less and more volume (steps of 0.02 in ln V), and the shape and atoms relaxed, in the same magnetic order, the pressure changes by +1.34 and −1.25 GPa, which is a bulk modulus of 64.7 GPa. Each 1% of volume changes a by 0.50%, b by 0.27% and c by 0.23%, and the angles too.", "The integral of the spin density's size, which is 0.08 μB per atom, changes by −25.56% when squeezed and by +14.54% when stretched. Those make no single slope, as where the spin state changes. The squeezed side alone gives a d ln m/d ln V of 12.78 and the stretched side 7.27, and neither counts as a result.", "The remaining notes are on the crystal's structure and ground state.", "Learned potentials relaxed some other structures of this formula and put them higher, and DFT didn't calculate them, so one may still be lower.", "The magnetic order is undecided, since a rougher run with opposed spins, which are slight within the atomic spheres, ended near or below parallel spins and wasn't followed up. DFT often gives a metal weak moments that the real one lacks, so this one's may not be real."]}, "run_times": {"this_property": ["r²SCAN relaxation in a fixed cell, 9 runs (8 atoms, 432 k-points, spin-polarised): from 98 s (3 steps) to 6.5 min (4 steps) on 16 vCPUs, summing to 30 min."]}}